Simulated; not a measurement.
{"film": "amorphous In–Ga oxide (In:Ga = 2:1)", "defect": "one added H", "series": "Added H atoms in amorphous In–Ga oxide (In:Ga = 2:1), from site to site", "method": "Plane-wave PAW DFT in our DFT code, at the one k-point (¼, ¼, ¼) and at the film's own fixed lattice. r²SCAN found the structures, with the middle of a smooth cutoff at 330 eV in the searches and then at 540 eV. HSE06, DD-PBE0 and HISS are single points at those structures, at 510 eV. DD-PBE0 has 1/ε∞ = 0.259 of exact exchange, by the film's calculated ε∞, and HISS is a double range-separated hybrid. An even number of electrons was relaxed without spin, and then tested for a lower magnetic state in r²SCAN, but in the hybrids only at saddles with a narrow gap. \"HSE06, relaxed\" is no single point, but has each structure converged again in HSE06. At each charge DFT relaxed starting structures about the site, and for a full shell that stayed there a learned potential proposed more. The lowest form at the site was taken, which needn't be the lowest in the cell. Where hops were searched, it then settled, step by step, into any lower minimum that it reaches with its electrons kept, either over less than 0.2 eV or, if that minimum is no hop away, by a way no higher than its lowest hop. Values are for the settled form unless they say otherwise. H was searched throughout one sphere, of radius 3.5 Å about an O, so its forms lie at different places. At +1 it's a hydroxyl. At −1 it was searched as H⁻ on metal, and separately as a hydroxyl beside two electrons that metals trap within 4.2 Å of the H, and a level takes the lower of those in each method unless it says otherwise. That second search mostly began by drawing two metals together as the O between them made way. It had no learned potential, hops or settling, so how fast its form arises is unknown, and charge 0 wasn't started from it. A hop moves an O or H by over 1.5 Å to another site, or changes what an H is bonded to. It keeps any trapped electrons at every minimum and saddle on its way, and in r²SCAN has a barrier back of at least 0.15 eV. Its barrier is r²SCAN's highest saddle over the start, with no zero-point energy or correction for images. Where it has several, those within 0.1 eV of that one were tested too, and some lower ones, as where its prefactor is large. Its rate adds the waiting time over any of them that lengthens the wait by a quarter or more in some method. An untested one may still be the slowest. A rate is along that one way, and counts no time in any minimum but the start. A hop's end may fall further. A single hop may be undone, so these aren't the activation energies of diffusion. Climbing-image nudged elastic bands (NEBs) ran towards the likeliest neighbouring minima. A saddle was sought at each hump, and any that converged was relaxed down both sides, until saddles, or NEBs with no hump, joined the two ends, or a few rounds had run. The lowest hops found are given, with each sort of end in turn. Rates are from harmonic transition-state theory with quantum modes and no thermal expansion, times Skodje and Truhlar's tunnelling factor for a parabolic barrier. A prefactor is one saddle's rate divided by exp(−barrier/kT), so it includes the zero-point energy, which the barrier leaves out. Every method's rate has r²SCAN's prefactor, in which any other mode within 15 cm⁻¹ of zero counts as 15. The modes are the whole cell's, at the lower cutoff. Structures and charges are r²SCAN's. In, Ga and Zn count as bonded to O within 2.65, 2.35 and 2.5 Å, and to H within 2.45, 2.2 and 2.25. A bond to O is broken or made if it passes that by 0.15 Å on both sides. Coordinates are in Å from the O, the vacant site, the H or the middle of two H.", "film's_making": "The film is modelled by 8 cubic, periodic and stoichiometric cells of 180 atoms, with no surface and no hydrogen of their own. A learned potential cooled each from a melt, at 10 K/ps from 1,900 to 700 K, at no pressure. r²SCAN relaxed the cells to zero pressure, though a cube keeps a shear stress of about 1 GPa, and aged them: it put a vacancy (neutral, and +2) or a proton at each O, or a hydride beside each metal atom, relaxed, undid that and relaxed again, and kept any form that was over 0.04 eV lower with no O–O or metal–metal bond. A wider search can still find lower ones. A sputtered or ALD film isn't made so, and its structure may differ.", "known_errors": "At 34 sites r²SCAN's search was repeated with twice the effort and another seed. Of their 50 lowest barriers, 37 stayed within 0.05 eV. The rest moved by a median of 24%, and three several-fold, mostly as the defect began in another form. At the full cutoff and with opposite finite differences, 12 hops' r²SCAN prefactors moved by 0.08 of a decade (root mean square; 20%), but the harmonic approximation itself wasn't tested. Converged again in cells eight times as large, in r²SCAN at the lower cutoff, 61 barriers moved by 0.10 eV (root mean square; 12% of their mean), and most where the defect rearranges the film widely. Nine more had saddles whose filled level lay over r²SCAN's conduction edge or within 0.3 eV of it, and at least four of those ionised. Even with their electrons kept at the defect, the nine fell by 25% on average (17% in HSE06 at those structures), and two by over 75%. At the same structures, 31 r²SCAN barriers differed in VASP by 0.05 eV (root mean square; 6%). Against the RPA at the same structures, 36 barriers of defects with H were on average 12% lower in r²SCAN, and 7 to 8% in HSE06 and DD-PBE0, while HISS's scattered by 12%. For 24 of bare vacancies, the root mean square difference was 5% in HSE06 and DD-PBE0, 10% in r²SCAN and 14% in HISS. ", "lab_check": "We found no measurement of single hops in a film, or of H⁻'s, so only H⁺'s long-range diffusion was tested. For H⁺ in crystalline In₂O₃, HSE06's diffusivity at 450 °C was 6 times the measured one, within our bar of 30 times, but its activation energy was 44% (0.21 eV) too high, which misses our bar of 25%. In amorphous InGaZnO₄, HSE06's diffusivity (a geometric mean of eight cells) was off from four measured ones by a factor of 12 (from the logarithms' root mean square), within the bar of 30, being about 12 times too low at 100 °C and 19 times too high at 400. Its activation energy was 54% (0.44 eV) over the slope through those four, which misses the bar of 25%, and the other methods' were 46 to 68% over. The search was widened after the first comparison, in which HSE06 had a factor of 14 and 61%. The four are from one study, by way of a later paper's figure, of films rich in H whose ratio we took to be 1:1:1, and don't lie on one line: deuterium's slope up to 200 °C is 0.89 eV, and H's from 300 °C is 1.29. In crystalline ZnO, where we set no bar as measured slopes disagree, HSE06's diffusivity at 300 °C was about 85 times two measured ones, which traps may lower. Models of films' anneals and transistors' drift that were built on like calculations have missed their tests against measurements.", "cell": {"atoms": "In48 Ga24 O108", "side_Å": 13.28, "film's_density_g/cm³": 6.44}, "site": "cell 6, site 137, an O that was chosen at random, apart from its cell's others", "charges": [{"charge": "+1", "start": {"hydrogen_is": "a hydroxyl", "hydrogen": [{"nearest_O_Å": 0.989, "next_O_Å": 1.83, "between_those_O_Å": 2.8, "nearest_O's_metals": "In at 2.20 Å (6 O), In at 2.20 Å (7 O), In at 2.48 Å (6 O)", "Bader_charge_e": 0.61}]}, "search": "15 relaxations at neighbouring places, 33 NEBs and 43 saddles", "hops": [{"hop": "the proton moves to another O", "saddles_on_the_way": 3, "at_the_highest": "H turns on its O", "H_moves_Å": [5.25], "film's_change": {"furthest_move": "O by 0.96 Å", "move_over_0.5_Å": "2 O", "bonds_made": "1 In–O"}, "saddle": {"its_unstable_mode_moves_most": "H", "hydrogen": [{"nearest_O_Å": 0.971, "next_O_Å": 2.17, "between_those_O_Å": 2.91, "nearest_O's_metals": "Ga at 1.95 Å (4 O), In at 2.39 Å (6 O)", "Bader_charge_e": 0.53}], "atoms_within_3.5_Å_of_the_moving_H_xyz": "H 0.00 0.00 0.00; O 0.28 -0.66 -0.65; O 1.11 1.40 1.23; Ga 1.69 -1.25 0.56; In -2.04 1.30 -0.08; O 0.87 -1.12 2.17; In 0.13 0.20 -2.88; In 2.26 1.75 -0.45; O 0.91 1.92 -2.08; O -1.59 1.59 1.98; O -2.96 -0.55 -0.12; O -1.91 1.00 -2.19; O 3.05 -0.30 -0.32; In 0.26 0.62 3.10; O -1.22 3.27 -0.08", "imaginary_wavenumber_cm⁻¹": 302}, "end": {"hydrogen_is": "a hydroxyl", "hydrogen": [{"nearest_O_Å": 0.988, "next_O_Å": 1.89, "between_those_O_Å": 2.76, "nearest_O's_metals": "Ga at 1.96 Å (4 O), In at 2.25 Å (6 O)", "Bader_charge_e": 0.62}]}, "end_over_the_start_eV": {"r²SCAN": 0.03, "HSE06": 0.04, "DD-PBE0": 0.04, "HISS": 0.05, "HSE06, relaxed": 0.05}, "barrier_eV": {"r²SCAN": 0.94, "HSE06": 0.86, "DD-PBE0": 0.86, "HISS": 0.8, "HSE06, relaxed": 0.87}, "barrier's_range_across_methods": {"eV": 0.14, "percent_of_their_mean": 16}, "zero-point_change_eV": 0.01, "other_saddles_that_slow_it": [{"over_r²SCAN's_highest_eV": {"r²SCAN": -0.02, "HSE06": 0.02, "DD-PBE0": 0.03, "HISS": 0.1}, "imaginary_wavenumber_cm⁻¹": 713, "zero-point_change_eV": -0.1, "prefactor_THz": {"100 °C": 110.0, "250 °C": 49.0, "400 °C": 32.0}}], "rates": {"100 °C": {"prefactor_THz": 3.1, "log10_of_the_rate_per_second": {"r²SCAN": -0.2, "HSE06": 0.8, "DD-PBE0": 0.8, "HISS": 1.5, "HSE06, relaxed": 0.7}, "range_in_decades": 1.7, "H's_rate_over_D's": 1.3}, "250 °C": {"prefactor_THz": 3.5, "log10_of_the_rate_per_second": {"r²SCAN": 3.5, "HSE06": 4.2, "DD-PBE0": 4.2, "HISS": 4.6, "HSE06, relaxed": 4.1}, "range_in_decades": 1.1, "H's_rate_over_D's": 1.3}, "400 °C": {"prefactor_THz": 3.8, "log10_of_the_rate_per_second": {"r²SCAN": 5.5, "HSE06": 6.0, "DD-PBE0": 6.0, "HISS": 6.4, "HSE06, relaxed": 6.0}, "range_in_decades": 0.9, "H's_rate_over_D's": 1.3}}, "notes": ["Its rates, and H's over D's (in r²SCAN), count the other saddle given too, while the barrier and the prefactor beside them are those of r²SCAN's highest alone. A height over it is from single points at both saddles, as the search left them, with spin tested only at a narrow gap. Relaxed HSE06 takes HSE06's."]}, {"hop": "the proton moves to another O", "saddles_on_the_way": 1, "H_moves_Å": [2.2], "film's_change": {"furthest_move": "O by 0.68 Å", "move_over_0.5_Å": "1 O", "bonds_broken": "2 In–O", "bonds_made": "1 In–O"}, "saddle": {"its_unstable_mode_moves_most": "H", "hydrogen": [{"nearest_O_Å": 1.221, "next_O_Å": 1.27, "between_those_O_Å": 2.49, "nearest_O's_metals": "In at 2.15 Å (5 O), In at 2.22 Å (5 O), In at 2.37 Å (6 O)", "Bader_charge_e": 0.61}], "atoms_within_3.5_Å_of_the_moving_H_xyz": "H 0.00 0.00 0.00; O -1.07 0.50 -0.29; O 1.11 -0.57 0.24; Ga 1.79 0.63 1.46; O 0.05 -1.21 -2.24; In -0.71 0.81 -2.39; O 1.45 2.14 0.51; Ga -1.42 -2.06 -1.40; In 2.21 -1.19 -1.43; In -2.55 -0.32 1.38; O -2.12 -2.00 0.28; O 0.65 0.32 2.87; In -2.13 2.42 0.08; O 1.14 1.69 -2.65; O -2.16 1.68 2.06", "imaginary_wavenumber_cm⁻¹": 1064}, "end": {"hydrogen_is": "a hydroxyl", "hydrogen": [{"nearest_O_Å": 0.97, "next_O_Å": 2.44, "between_those_O_Å": 2.98, "nearest_O's_metals": "Ga at 1.91 Å (4 O), In at 2.20 Å (6 O), Ga at 2.33 Å (5 O)", "Bader_charge_e": 0.59}]}, "end_over_the_start_eV": {"r²SCAN": 0.4, "HSE06": 0.39, "DD-PBE0": 0.39, "HISS": 0.38, "HSE06, relaxed": 0.38}, "barrier_eV": {"r²SCAN": 0.95, "HSE06": 0.96, "DD-PBE0": 0.97, "HISS": 1.02, "HSE06, relaxed": 0.94}, "barrier's_range_across_methods": {"eV": 0.08, "percent_of_their_mean": 8}, "zero-point_change_eV": -0.15, "rates": {"100 °C": {"prefactor_THz": 17000.0, "log10_of_the_rate_per_second": {"r²SCAN": 3.4, "HSE06": 3.2, "DD-PBE0": 3.1, "HISS": 2.4, "HSE06, relaxed": 3.5}, "range_in_decades": 1.0, "H's_rate_over_D's": 5.7}, "250 °C": {"prefactor_THz": 3900.0, "log10_of_the_rate_per_second": {"r²SCAN": 6.5, "HSE06": 6.3, "DD-PBE0": 6.2, "HISS": 5.8, "HSE06, relaxed": 6.5}, "range_in_decades": 0.7, "H's_rate_over_D's": 3.2}, "400 °C": {"prefactor_THz": 1900.0, "log10_of_the_rate_per_second": {"r²SCAN": 8.2, "HSE06": 8.1, "DD-PBE0": 8.0, "HISS": 7.6, "HSE06, relaxed": 8.2}, "range_in_decades": 0.6, "H's_rate_over_D's": 2.5}}, "notes": ["Its prefactor is unusually large, as the modes are much softer at the saddle. The harmonic rate may be too high."]}, {"hop": "the proton moves to another O", "saddles_on_the_way": 2, "H_moves_Å": [4.35], "film's_change": {"furthest_move": "O by 0.98 Å", "move_over_0.5_Å": "4 O and 1 In", "bonds_broken": "3 In–O", "bonds_made": "1 In–O"}, "saddle": {"its_unstable_mode_moves_most": "H", "hydrogen": [{"nearest_O_Å": 1.173, "next_O_Å": 1.31, "between_those_O_Å": 2.48, "nearest_O's_metals": "In at 2.12 Å (5 O), In at 2.15 Å (5 O), In at 2.47 Å (6 O)", "Bader_charge_e": 0.57}], "atoms_within_3.5_Å_of_the_moving_H_xyz": "H 0.00 0.00 0.00; O 0.85 -0.58 0.56; O -1.00 0.57 -0.63; In -1.45 -1.57 -0.45; In 0.96 1.35 1.50; O 1.56 1.68 -0.50; O -1.62 -0.84 1.55; In 2.29 -0.46 -0.99; In 0.25 1.64 -2.24; O 1.03 -0.30 -2.68; In -2.55 1.09 0.86; O -0.97 2.10 1.95; O 0.07 -2.84 -1.20; In 0.16 -1.58 2.72; O 0.79 0.35 3.34; O -1.88 -1.35 -2.62", "imaginary_wavenumber_cm⁻¹": 872}, "end": {"hydrogen_is": "a hydroxyl", "hydrogen": [{"nearest_O_Å": 0.971, "next_O_Å": 2.01, "between_those_O_Å": 2.96, "nearest_O's_metals": "In at 2.16 Å (6 O), In at 2.24 Å (6 O), In at 2.64 Å (5 O)", "Bader_charge_e": 0.56}]}, "end_over_the_start_eV": {"r²SCAN": 0.21, "HSE06": 0.2, "DD-PBE0": 0.2, "HISS": 0.22, "HSE06, relaxed": 0.2}, "barrier_eV": {"r²SCAN": 1.11, "HSE06": 1.07, "DD-PBE0": 1.07, "HISS": 1.08, "HSE06, relaxed": 1.08}, "barrier's_range_across_methods": {"eV": 0.04, "percent_of_their_mean": 3}, "zero-point_change_eV": -0.09, "rates": {"100 °C": {"prefactor_THz": 86.0, "log10_of_the_rate_per_second": {"r²SCAN": -1.0, "HSE06": -0.5, "DD-PBE0": -0.6, "HISS": -0.6, "HSE06, relaxed": -0.6}, "range_in_decades": 0.5, "H's_rate_over_D's": 4.0}, "250 °C": {"prefactor_THz": 31.0, "log10_of_the_rate_per_second": {"r²SCAN": 2.8, "HSE06": 3.2, "DD-PBE0": 3.1, "HISS": 3.1, "HSE06, relaxed": 3.1}, "range_in_decades": 0.3, "H's_rate_over_D's": 2.7}, "400 °C": {"prefactor_THz": 19.0, "log10_of_the_rate_per_second": {"r²SCAN": 5.0, "HSE06": 5.3, "DD-PBE0": 5.2, "HISS": 5.2, "HSE06, relaxed": 5.2}, "range_in_decades": 0.3, "H's_rate_over_D's": 2.2}}}]}, {"charge": "−1", "start": {"hydrogen_is": "H on metal", "hydrogen": [{"nearest_O_Å": 2.386, "its_metals": "In at 1.85 Å (5 O), In at 2.05 Å (5 O), In at 2.13 Å (6 O)", "Bader_charge_e": -0.47}]}, "search": "22 relaxations at neighbouring places, 13 NEBs and 21 saddles", "ionising": "It can give electrons to the conduction band, as it becomes a hydroxyl. In r²SCAN the lowest such way found has its top 0.79 eV over the start. That is only an upper bound, and has no rate, since the band lies well over its true edge at this k-point.", "hops": [{"hop": "H moves among the metals", "saddles_on_the_way": 1, "H_moves_Å": [3.52], "film's_change": {"furthest_move": "O by 0.96 Å", "move_over_0.5_Å": "4 O and 1 In", "bonds_broken": "2 In–O", "bonds_made": "5 In–O and 2 Ga–O"}, "saddle": {"its_unstable_mode_moves_most": "H", "hydrogen": [{"nearest_O_Å": 2.319, "its_metals": "In at 1.78 Å (5 O)", "Bader_charge_e": -0.41}], "atoms_within_3.5_Å_of_the_moving_H_xyz": "H 0.00 0.00 0.00; In -0.62 1.31 -1.02; O -0.06 -2.31 0.14; O 0.97 0.00 2.24; O 1.40 1.96 0.44; Ga 2.33 0.41 0.93; O -2.14 -0.24 -1.44; O -1.74 1.93 0.78; In -0.15 -1.78 2.10; O 2.66 -0.94 -0.26; O 0.58 0.81 -2.66; In -0.10 1.93 2.11; In -1.97 -2.22 -0.64; In 2.24 -0.30 -2.25; Ga 1.72 -2.69 -0.37; O -2.48 -1.56 1.38; In -3.22 0.49 1.21", "imaginary_wavenumber_cm⁻¹": 58}, "end": {"hydrogen_is": "H on metal", "hydrogen": [{"nearest_O_Å": 2.378, "its_metals": "In at 1.88 Å (5 O), In at 1.97 Å (5 O)", "Bader_charge_e": -0.46}]}, "end_over_the_start_eV": {"r²SCAN": 0.33, "HSE06": 0.35, "DD-PBE0": 0.36, "HISS": 0.49, "HSE06, relaxed": 0.35}, "barrier_eV": {"r²SCAN": 0.75, "HSE06": 0.68, "DD-PBE0": 0.67, "HISS": 0.65, "HSE06, relaxed": 0.67}, "barrier's_range_across_methods": {"eV": 0.1, "percent_of_their_mean": 14}, "zero-point_change_eV": -0.01, "rates": {"100 °C": {"prefactor_THz": 32.0, "log10_of_the_rate_per_second": {"r²SCAN": 3.4, "HSE06": 4.4, "DD-PBE0": 4.4, "HISS": 4.7, "HSE06, relaxed": 4.4}, "range_in_decades": 1.3, "H's_rate_over_D's": 1.1}, "250 °C": {"prefactor_THz": 32.0, "log10_of_the_rate_per_second": {"r²SCAN": 6.3, "HSE06": 7.0, "DD-PBE0": 7.0, "HISS": 7.3, "HSE06, relaxed": 7.0}, "range_in_decades": 0.9, "H's_rate_over_D's": 1.1}, "400 °C": {"prefactor_THz": 33.0, "log10_of_the_rate_per_second": {"r²SCAN": 7.9, "HSE06": 8.5, "DD-PBE0": 8.5, "HISS": 8.7, "HSE06, relaxed": 8.5}, "range_in_decades": 0.7, "H's_rate_over_D's": 1.1}}}, {"hop": "H moves among the metals", "saddles_on_the_way": 2, "H_moves_Å": [3.26], "film's_change": {"furthest_move": "In by 0.94 Å", "move_over_0.5_Å": "1 In and 1 O", "bonds_broken": "2 In–O", "bonds_made": "5 In–O and 2 Ga–O"}, "saddle": {"its_unstable_mode_moves_most": "H", "hydrogen": [{"nearest_O_Å": 2.318, "its_metals": "In at 1.89 Å (5 O), In at 2.39 Å (6 O)", "Bader_charge_e": -0.4}], "atoms_within_3.5_Å_of_the_moving_H_xyz": "H 0.00 0.00 0.00; In -1.25 1.34 -0.47; O -1.47 -0.58 -1.69; O -1.59 0.69 1.62; In -1.87 -1.27 0.79; O 2.23 0.87 -0.25; O 1.40 -0.71 2.26; Ga 2.59 -0.54 0.86; In 0.10 -0.15 -2.95; O -0.04 3.15 -0.04; In 0.21 0.91 3.02; O -0.68 1.92 -2.44; O -1.35 -2.94 -0.29; O 2.55 -2.13 -0.05; In 2.01 2.83 0.39", "imaginary_wavenumber_cm⁻¹": 160}, "end": {"hydrogen_is": "H on metal", "hydrogen": [{"nearest_O_Å": 2.457, "its_metals": "In at 1.79 Å (5 O)", "Bader_charge_e": -0.41}]}, "end_over_the_start_eV": {"r²SCAN": 0.53, "HSE06": 0.58, "DD-PBE0": 0.59, "HISS": 0.68}, "barrier_eV": {"r²SCAN": 0.82, "HSE06": 0.89, "DD-PBE0": 0.91, "HISS": 1.09, "HSE06, relaxed": 0.89}, "barrier's_range_across_methods": {"eV": 0.27, "percent_of_their_mean": 29}, "zero-point_change_eV": -0.08, "rates": {"100 °C": {"prefactor_THz": 120.0, "log10_of_the_rate_per_second": {"r²SCAN": 3.0, "HSE06": 2.1, "DD-PBE0": 1.8, "HISS": -0.6, "HSE06, relaxed": 2.0}, "range_in_decades": 3.6, "H's_rate_over_D's": 1.5}, "250 °C": {"prefactor_THz": 78.0, "log10_of_the_rate_per_second": {"r²SCAN": 6.0, "HSE06": 5.3, "DD-PBE0": 5.2, "HISS": 3.4, "HSE06, relaxed": 5.3}, "range_in_decades": 2.6, "H's_rate_over_D's": 1.3}, "400 °C": {"prefactor_THz": 63.0, "log10_of_the_rate_per_second": {"r²SCAN": 7.6, "HSE06": 7.1, "DD-PBE0": 7.0, "HISS": 5.7, "HSE06, relaxed": 7.1}, "range_in_decades": 2.0, "H's_rate_over_D's": 1.3}}, "notes": ["At the end, relaxing in HSE06 led to another structure, with a move of 0.5 Å, so that has no value."]}]}], "note_on_the_runs": "A run of rough relaxations has up to four, with the time of all and the steps of the longest.", "run_times": ["rough r²SCAN relaxations of a search, in our DFT code, 10 runs (181 atoms): 177 to 631 s each on 8 vCPUs (AMD EPYC).", "rough r²SCAN bands, with their saddles and descents, in our DFT code, 46 runs (181 atoms): 173 to 3,429 s each on 8 vCPUs (AMD EPYC, Intel Xeon).", "r²SCAN saddle search and single point, in our DFT code, 6 runs (181 atoms): 214 to 443 s each on 8 vCPUs (AMD EPYC).", "single points in HSE06, DD-PBE0, HISS, with the search for lower states, in our DFT code, 10 runs (181 atoms): 38 to 48 s each on one H200.", "HSE06 saddle search and single point, in our DFT code, 5 runs (181 atoms): 29 to 39 s each on one H200.", "r²SCAN relaxation and single point, in our DFT code, 5 runs (181 atoms): 168 to 297 s each on 8 vCPUs (AMD EPYC).", "HSE06 relaxation and single point, in our DFT code, 5 runs (181 atoms): 21 to 23 s each on one H200.", "the whole cell's rough r²SCAN force constants, by finite differences, in our DFT code, 7 runs (181 atoms): 191 to 223 s each on one H200.", "the whole cell's rough r²SCAN force constants, by finite differences, in our DFT code (181 atoms): 227 s on one H100.", "single points in r²SCAN, HSE06, DD-PBE0, HISS, with the search for lower states, in our DFT code, 2 runs (181 atoms): 50 to 53 s each on one H100."]}